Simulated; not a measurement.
{"formula": "CeCd3", "space_group": "Fm-3m", "property": "plasma frequency and Fermi velocity", "method": {"name": "r²SCAN", "program": "The DFT code and BoltzTraP2 26.3.1", "known_error": "In our tests on 28 metals, its plasma frequencies missed the measured ones by 13% in the median and were mostly too high, most of all in the magnets Fe and FeSn, at 1.7 and 2.6 times the measured."}, "notes": ["BoltzTraP2 interpolated the bands from 686 irreducible k-points. The sums over the Fermi surface are at 300 K, without spin–orbit coupling. The plasma frequency is Drude's, unscreened. All electrons are taken to have one mean free path λ, which isn't calculated. Correlations that make electrons heavier are left out.", "These are the figures of the magnetic order that is given, and can change much with that order.", "Where Ce's 4f states lie at the Fermi level, their correlation can make the real velocity and plasma frequency far lower.", "The remaining notes are on the crystal's structure and ground state.", "r²SCAN leaves the 4f electron of trivalent Ce at the Fermi level, which can make an insulator a metal. A partly filled 4f shell has several states in r²SCAN, and a calculation can end in one that is up to 0.1 eV per atom above the lowest.", "r²SCAN can give a metal moments that are too large, or that the real one lacks, and can choose the wrong order."], "caution": "The crystal's structure or ground state is in some doubt; see the notes after the results.", "values": {"plasma_frequency_eV": 4.43, "rms_fermi_velocity_1e5_m_per_s": 6.3, "resistivity_times_mean_free_path_1e-16_ohm_m2": 16.2}, "structure": {"cell": {"a": 7.3}, "sites": [["Ce", "4a", 0, 0, 0], ["Cd", "4b", 0.5, 0.5, 0.5], ["Cd", "8c", 0.25, 0.25, 0.25]], "relaxed_in": "r²SCAN", "starting_structure": "a calculated one from the Materials Project"}, "ground_state": {"method": "r²SCAN", "program": "dft", "energy_above_hull_meV_per_atom": 0, "magnetic_order": "antiferromagnetic", "kind_of_order_is_decided_in_this_method": false}, "notes_on_the_results": {"notes": ["On their own k-mesh, these sums have 0.46 states per eV and atom at the Fermi level.", "The remaining notes are on the crystal's structure and ground state.", "The magnetic order is undecided, since the lowest states are too close to rank with confidence."]}, "run_times": {"this_property": ["r²SCAN single point with band energies, 7 runs (8 atoms, 1,372 k-points, spin-polarised): from 42 s (bands at 120 k-points) to 95 s (bands at 686 k-points) on 16 vCPUs (AMD EPYC), summing to 6.5 min.", "BoltzTraP2, band interpolation and Boltzmann transport, 4 runs (8 atoms, 12 bands): from 7 s (50 irreducible k-points) to 13 s (686 irreducible k-points) on 4 vCPUs (Intel Xeon), summing to 36 s.", "Together these used 1.8 vCPU-hours."]}}